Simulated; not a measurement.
{"formula": "GaTaO4", "space_group": "P2/c", "property": "core-level binding energy in X-ray photoemission", "of": {"line": "Ta 4f7/2"}, "method": {"name": "HSE06 without the valence electrons' spin–orbit coupling, with a core electron taken out of one atom in a supercell of 48 atoms, and the valence electrons relaxed (ΔSCF)", "program": "dft", "known_error": "In our tests without moments, this calculation in HSE06 put 15 measured lines of elements past Ti too low by 0.4 to 2.8 eV, so only differences between one element's crystals should be set against measurements."}, "notes": ["The hole leaves the supercell charged. The DFT code adds 0.56 eV for its periodic images, with the electrons' permittivity of 4.5 to 4.9 that it gives in r²SCAN.", "Counted from the valence band's top, an energy tells as much of that top as of the atom's charge, and a spectrum that is counted from the Fermi level would lie higher.", "By the DFT code's own estimate, its PAW data for the atom with the hole could move these energies by up to 0.25 eV.", "The energies are the calculation's own, with no measured line to set their scale. In the supercell, the DFT code's search for a lower state of the electrons was off. Satellites, vibrations and surfaces are left out.", "The remaining notes are on the crystal's structure and ground state.", "In a wide-gap oxide of Ti, V, Nb, Ta, Mo or W, the gap in r²SCAN is typically 0 to 15% below the measured edge of absorption, by our tests."], "structure": {"cell": {"a": 4.595, "b": 5.574, "c": 4.966, "beta": 90.53}, "sites": [["Ga", "2e", 0, 0.1617, 0.25], ["Ta", "2f", 0.5, 0.6797, 0.25], ["O", "4g", 0.229, 0.1139, 0.9206], ["O", "4g", 0.2718, 0.386, 0.4194]], "relaxed_in": "r²SCAN", "starting_structure": "a calculated one from the Materials Cloud three-dimensional crystals database, as copied in the data set Massive Atomic Diversity"}, "values": {"binding_energy_from_the_valence_band_top_eV": 22.63, "counted_from": "the valence band's top"}, "ground_state": {"method": "r²SCAN", "program": "dft", "energy_above_hull_meV_per_atom": 0, "magnetic_order": "none"}, "notes_on_the_results": {"notes": ["The same calculation in plain r²SCAN gives 23.76 eV. Part of that difference is the core's own, and alike in all of the element's crystals."]}, "run_times": {"this_property": ["HSE06 single point (12 atoms, 32 k-points): 9 s on 16 vCPUs (AMD EPYC).", "r²SCAN DFPT permittivity and Born charges with their ground state (12 atoms, 72 k-points, further k-points of its own for the field's response): 9 s on 16 vCPUs (AMD EPYC).", "pydefect, image-charge correction: 1 s on 4 vCPUs (AMD EPYC).", "HSE06 ΔSCF core-level binding energy from a ground state and a spin-polarised core-hole run (48 atoms, 2×2×2 k-mesh): 7.2 min on 16 vCPUs (AMD EPYC).", "r²SCAN single point (12 atoms, 32 k-points): 7 s on 4 vCPUs (AMD EPYC).", "r²SCAN ΔSCF core-level binding energy from a ground state and a spin-polarised core-hole run (48 atoms, 2×2×2 k-mesh): 26 s on 16 vCPUs (AMD EPYC).", "Together these used 2.1 vCPU-hours."]}}